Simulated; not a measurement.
{"material": "amorphous LaAlO₃", "defect": "Se in place of Al", "method": "These results are calculated by density functional theory, in the hybrid HSE06 unless a key names another functional. The film is modelled by 6 periodic cells, with no surface, which were chosen from 8 for a low energy and a wide gap. First the learned potential PET-MAD-S 1.6 quenched them from the melt at about 60 K/ps, with springs to keep hot anions from pairing. r²SCAN then aged each by keeping whichever of over 100 local disturbances lowered it, and r²SCAN+rVV10 relaxed it to zero stress. Plain r²SCAN then relaxed its atoms once more. Each site is a random Al atom of a cell. The film only relaxes about the defect, and isn't melted or annealed with it, so an impurity that was there during growth may be bonded otherwise. Our plane-wave PAW DFT code relaxed each charge at fixed volume and spin, first in r²SCAN (500 eV) from distorted starts and from the neighbouring charges' structures, and then in HSE06 (450 eV) from the best of those, at the k-point (¼, ¼, ¼), with Γ too for the band edges. Spin–orbit coupling and zero-point motion are left out. Charged cells have Kumagai and Oba's correction, and vertical levels that of Gake et al., both in our own code, with the film's dielectric constants from perturbation theory in r²SCAN, at Γ in one to three of its cells.", "known_error": "In our tests, mostly on vacancies, H and main-group guests in oxides and nitrides, a site's thermodynamic level in HSE06 moved by 0.05 eV in VASP at the same structures (root mean square), by 0.2 in a cell four times as large, and by 0.2 with 60% more starts, which moved a mean of six sites by 0.1. Most hardly moved, and a few by 1 eV or more. Those starts moved HSE06's vertical levels by 0.4 eV, and formation energies in both HSE06 and r²SCAN by 0.2, apart from two sites in Si₃N₄. Where we compared them, HSE06's gaps of such cells lay from about 1.5 eV under measured ones (SiO₂ and AlN) to about 1 over (Nb₂O₅), so whether a level near an edge is in a real film's gap isn't settled.", "check_against_measurements": "In HSE06, eleven vertical levels in amorphous oxides were 0.9 eV from measured absorption, photoemission and detrapping energies (root mean square), which misses our bar of 0.6, though an absorption also has the attraction that these leave out. The error in a change was 1.2 eV, against 2.1 for predicting none. HSE06's thermodynamic levels in two silicate glasses failed against redox potentials in melts: under 80% of pairs were in order, and changes were worse than predicting none. A melt compensates each charge and these cells don't, and the errors follow the defect's charge, by about 1 eV for each unit.", "definitions": "A level is the Fermi level at which two relaxed charges are equal in energy, whatever barrier lies between them. A vertical level keeps the atoms of its first charge, and has no attraction between electron and hole. Each method's edges are its own highest filled and lowest empty levels of the same cell with nothing added. They can be tail states, and they and the film's own traps can lie on the miscoordinated atoms that a fast quench leaves. U is the level at which a charge gains an electron less that at which it loses one. It is given only at sites where every carrier is on or beside the defect, and the spin on the Se changes in both steps with no bond between anions made or broken, so its mean needn't be the difference of the mean levels. A carrier counts as spread if under about half of it lies in a sphere of 15 atoms' volume. So small a cell can't hold a shallow, hydrogen-like state. A state with no unpaired electron is spin-restricted. Each method has its own state of each charge, which is the lowest that it found, except that one with a spread carrier has to be 0.7 eV lower to count, and one with a carrier trapped elsewhere 0.5 eV. Charges that weren't tried can be lower, as the film itself can trap further carriers. A bond is any contact within 0.45 Å of the covalent radii's sum that no third atom bridges at over 80°. Formation energies have the Fermi level at the method's own valence edge, and exchange atoms with trigonal Se and fcc Al. They leave out what the glass itself gained, where undoing the defect shows a gain. If the Se held all the change, its formal valence would be the charge plus 3. An atom's spin or share is that in its Voronoi cell.", "charges_tried": ["+3", "+2", "+1", "0"], "site": "3 of 6", "place_angstrom": [1.83, 2.21, 9.28], "bonds_of_the_Al_that_was_there_in_r2scan": "O at 1.75, O at 1.77, O at 1.77, O at 1.80 Å", "the_host_cells_atoms_by_number_of_bonds_in_r2scan": {"Al": {"4": 19, "5": 2}, "La": {"6": 5, "7": 14, "8": 1, "9": 1}, "O": {"3": 23, "4": 38, "5": 2}}, "structure_before_relaxing_made_from_the_r2scan_host": {"lattice_angstrom": [[11.332, 0.289, -0.009], [0.288, 11.696, -0.043], [-0.014, -0.048, 11.391]], "positions_angstrom": {"Al1": [4.22, 6.89, 7.41], "Al2": [6.36, 9.76, 7.39], "Al3": [9.14, 10.61, 2.64], "Al4": [6.61, 5.69, 11.42], "Al5": [6.02, 2.15, 4.17], "Al6": [5.39, 3.03, 1.18], "Al7": [9.27, 9.07, 5.25], "Al8": [6.73, 0.78, 8.24], "Al9": [10.69, 9.24, 0.41], "Al10": [2.46, 10.74, 2.76], "Al11": [7.41, 11.11, 5.25], "Al12": [9.64, 5.77, 4.71], "Al13": [2.27, 3.76, 0.57], "Al14": [2.52, 9.67, 0.08], "Al15": [8.37, 2.14, 6.21], "Al16": [7.69, 10.4, 10.29], "Al17": [0.33, 8.42, 3.4], "Al18": [1.83, 5.72, 2.81], "Al19": [10.42, 1.6, 8.35], "Al20": [4.08, 7.48, 1.73], "La21": [7.16, 7.53, 2.71], "La22": [0.74, 7.24, 6.71], "La23": [10.28, 5.28, 1.05], "La24": [4.07, 8.84, 4.82], "La25": [1.41, 10.44, 8.62], "La26": [11.18, 1.09, 0.65], "La27": [5.16, 8.24, 10.09], "La28": [1.58, 6.44, 10.12], "La29": [5.7, 11.02, 2.06], "La30": [7.32, 6.85, 6.57], "La31": [8.86, 7.44, 9.9], "La32": [4.57, 4.0, 8.62], "La33": [3.71, 0.55, 6.22], "La34": [1.33, 3.65, 6.16], "La35": [4.19, 0.34, 10.24], "La36": [10.05, 4.83, 7.87], "La37": [11.36, 0.13, 5.2], "La38": [4.44, 5.01, 4.81], "La39": [2.5, 2.06, 3.14], "La40": [8.19, 2.7, 10.36], "La41": [8.75, 2.63, 3.09], "O42": [0.9, 5.41, 8.15], "O43": [11.14, 5.66, 5.6], "O44": [5.4, 5.62, 7.05], "O45": [6.68, 6.4, 9.81], "O46": [0.99, 8.23, 8.74], "O47": [1.59, 5.32, 1.06], "O48": [2.4, 3.65, 10.2], "O49": [7.17, 2.9, 5.22], "O50": [5.68, 11.31, 8.11], "O51": [2.44, 10.52, 6.48], "O52": [1.12, 2.66, 1.25], "O53": [5.78, 10.42, 5.69], "O54": [2.11, 4.34, 3.9], "O55": [7.66, 9.73, 2.36], "O56": [4.38, 2.38, 4.61], "O57": [1.89, 9.23, 3.41], "O58": [7.91, 9.44, 6.34], "O59": [3.21, 10.84, 1.17], "O60": [9.77, 1.91, 5.15], "O61": [5.22, 8.37, 7.45], "O62": [3.37, 9.92, 9.95], "O63": [4.96, 8.77, 2.56], "O64": [3.75, 3.53, 1.46], "O65": [8.91, 7.47, 4.58], "O66": [0.89, 0.22, 2.89], "O67": [9.0, 2.55, 7.82], "O68": [10.5, 9.46, 2.22], "O69": [1.67, 1.52, 5.32], "O70": [3.71, 6.55, 9.04], "O71": [6.22, 3.98, 11.37], "O72": [3.38, 6.54, 3.02], "O73": [3.4, 4.09, 6.66], "O74": [10.83, 7.5, 11.33], "O75": [9.23, 0.47, 2.06], "O76": [9.17, 9.74, -0.37], "O77": [10.13, 1.41, 10.04], "O78": [1.7, 0.75, 10.23], "O79": [11.07, 11.86, 7.42], "O80": [11.04, 9.12, 5.07], "O81": [8.59, 5.1, 5.97], "O82": [5.89, 6.99, 4.61], "O83": [8.08, 6.33, 0.85], "O84": [9.42, 4.93, 10.08], "O85": [7.49, 0.6, 6.64], "O86": [9.46, 3.07, 0.93], "O87": [0.76, 9.86, 11.37], "O88": [0.43, 2.48, 8.23], "O89": [7.25, 9.23, 8.97], "O90": [6.58, 0.5, 3.95], "O91": [6.18, 2.37, 8.69], "O92": [3.1, 7.04, 6.08], "O93": [3.8, 11.29, 3.76], "O94": [7.56, 0.32, 9.71], "O95": [3.06, 8.03, 0.41], "O96": [5.42, 6.73, 0.87], "O97": [9.02, 10.65, 4.44], "O98": [5.25, 1.35, 0.69], "O99": [0.45, 6.73, 3.13], "O100": [9.46, 4.92, 3.2], "O101": [3.29, 1.79, 8.36], "O102": [9.52, 7.13, 7.76], "O103": [6.15, 10.3, -0.23], "O104": [6.32, 3.06, 2.68], "Se105": [1.83, 2.21, 9.28]}}, "gap_in_hse06_ev": 5.32, "gap_in_r2scan_ev": 4.25, "levels": [{"charges": "+3/+2", "above_valence_edge_in_hse06_ev": 1.93, "below_conduction_edge_in_hse06_ev": 3.4, "above_valence_edge_in_r2scan_ev": 1.02, "notes_on_hse06": ["Here a carrier lies mainly on the film's atoms beyond the defect's first neighbours at charge +2, in a trap that the film has anyway or that the defect made."]}, {"charges": "+2/+1", "above_valence_edge_in_hse06_ev": 1.05, "below_conduction_edge_in_hse06_ev": 4.28, "above_valence_edge_in_r2scan_ev": 0.41, "notes_on_hse06": ["Here a carrier lies mainly on the film's atoms beyond the defect's first neighbours at charge +2, in a trap that the film has anyway or that the defect made."]}, {"charges": "+1/0", "above_valence_edge_in_hse06_ev": 3.66, "below_conduction_edge_in_hse06_ev": 1.66, "above_valence_edge_in_r2scan_ev": 2.83}, {"charges": "+3/+1", "above_valence_edge_in_hse06_ev": 1.49, "below_conduction_edge_in_hse06_ev": 3.84, "above_valence_edge_in_r2scan_ev": 0.71}], "vertical_levels": [{"from_charge": "+3", "to_charge": "+2", "above_valence_edge_in_hse06_ev": 4.5, "below_conduction_edge_in_hse06_ev": 0.82}, {"from_charge": "0", "to_charge": "+1", "above_valence_edge_in_hse06_ev": 0.87, "below_conduction_edge_in_hse06_ev": 4.45}], "states_in_hse06": [{"charge": "+3", "unpaired_electrons": 0, "lowest_of_the_charges_tried_at_fermi_levels": "below 1.49 eV", "formation_energy_in_r2scan_ev": 3.24, "correction_included_in_hse06_ev": 1.13, "bonds_of_the_added_Se": "O at 1.63, O at 1.72, O at 1.72, O at 1.75, O at 1.86 Å", "unpaired_electrons_tried_in_either_method": [0], "starts": {"HSE06": 1, "r²SCAN": 12}, "largest_force_ev_per_angstrom": 0.044, "relaxed_positions_of_atoms_that_moved_over_0.15_angstrom": {"Al2": [6.42, 9.65, 7.29], "Al5": [5.74, 2.29, 4.3], "Al11": [7.3, 11.38, 5.14], "Al12": [9.65, 5.5, 4.83], "Al13": [2.12, 3.54, 0.43], "Al15": [8.23, 2.73, 6.21], "Al16": [7.79, 10.33, 10.09], "Al18": [1.91, 5.73, 2.67], "Al19": [9.51, 0.88, 8.55], "Al20": [4.13, 7.61, 1.68], "La22": [0.57, 7.21, 6.68], "La23": [10.36, 5.21, 1.18], "La25": [1.46, 10.42, 8.47], "La26": [10.98, 1.13, 0.82], "La30": [7.34, 6.67, 6.62], "La32": [4.98, 4.37, 9.06], "La34": [1.75, 3.92, 6.13], "La35": [4.44, 0.36, 10.28], "La36": [10.26, 4.6, 8.0], "La37": [11.04, 0.46, 5.21], "La38": [4.66, 5.09, 4.47], "La39": [2.33, 2.12, 3.19], "La40": [8.21, 2.85, 10.45], "La41": [8.41, 2.64, 3.07], "O42": [1.04, 5.41, 8.06], "O43": [11.18, 5.41, 5.65], "O44": [5.16, 5.41, 6.96], "O45": [6.62, 6.16, 9.76], "O48": [2.48, 3.96, 10.06], "O49": [6.82, 3.2, 5.26], "O51": [2.54, 10.35, 6.4], "O52": [0.82, 2.78, 1.37], "O54": [2.24, 4.44, 3.87], "O56": [4.12, 2.5, 4.88], "O58": [7.94, 9.04, 6.48], "O60": [9.46, 2.08, 5.1], "O61": [5.23, 8.26, 7.31], "O64": [3.56, 3.22, 1.34], "O65": [8.92, 7.22, 4.74], "O67": [8.79, 2.45, 7.93], "O69": [1.46, 1.73, 5.45], "O71": [6.08, 4.08, 11.46], "O72": [3.48, 6.51, 2.85], "O73": [3.28, 3.04, 7.93], "O75": [9.25, 0.49, 2.3], "O78": [2.16, 1.74, 10.68], "O79": [10.87, 11.71, 7.46], "O81": [8.69, 4.65, 6.15], "O82": [6.02, 6.86, 4.57], "O85": [7.29, 0.87, 6.47], "O86": [9.31, 3.02, 1.01], "O88": [0.71, 2.61, 8.43], "O89": [7.21, 9.05, 8.98], "O90": [6.43, 0.73, 3.86], "O91": [5.97, 2.13, 9.03], "O92": [3.01, 6.89, 6.01], "O94": [7.95, 0.08, 9.14], "O96": [5.51, 6.95, 0.8], "O97": [8.8, 10.56, 4.49], "O98": [5.57, 1.38, 0.75], "O100": [9.4, 4.8, 3.27], "O101": [2.6, 0.81, 8.51], "O102": [9.52, 6.82, 7.82], "O103": [6.27, 10.47, -0.38], "O104": [5.89, 3.33, 2.85], "Se105": [2.18, 2.4, 9.09]}}, {"charge": "+2", "unpaired_electrons": 1, "carriers": "some trapped elsewhere in the film", "formation_energy_in_r2scan_ev": 4.26, "correction_included_in_hse06_ev": 0.59, "bonds_of_the_added_Se": "O at 1.69, O at 1.71, O at 1.73 Å", "atoms_with_most_spin": [{"atom": "O73", "spin": 0.59, "from_the_added_atom_angstrom": 4.0, "bonds": "La at 2.28, La at 2.44, La at 2.44 Å"}, {"atom": "O44", "spin": 0.37, "from_the_added_atom_angstrom": 5.6, "bonds": "Al at 1.79, La at 2.37, La at 2.54, La at 2.63 Å"}], "other_minima": [{"uncorrected_energy_over_this_in_hse06_ev": 0.55, "unpaired_electrons": 1, "carriers": "on or beside the defect"}], "unpaired_electrons_tried_in_either_method": [1], "starts": {"HSE06": 3, "r²SCAN": 18}, "largest_force_ev_per_angstrom": 0.013, "relaxed_positions_of_atoms_that_moved_over_0.15_angstrom": {"Al13": [2.55, 3.95, 0.74], "Al16": [7.75, 10.33, 10.14], "Al18": [1.84, 5.8, 2.97], "Al19": [9.51, 0.8, 8.61], "La22": [0.58, 7.14, 6.72], "La23": [10.34, 5.4, 1.17], "La25": [1.33, 10.31, 8.6], "La32": [4.77, 4.21, 9.0], "La34": [1.67, 3.77, 6.27], "La36": [10.05, 4.58, 7.81], "La37": [11.4, 0.29, 5.39], "La38": [4.6, 4.97, 4.54], "La40": [8.33, 2.87, 10.55], "O42": [0.92, 5.19, 8.19], "O43": [11.15, 5.43, 5.68], "O45": [6.59, 6.27, 9.81], "O46": [1.04, 8.09, 8.69], "O47": [1.52, 5.28, 1.28], "O48": [3.07, 4.31, 10.53], "O51": [2.33, 10.71, 6.55], "O52": [1.56, 2.53, 1.04], "O54": [2.23, 4.42, 4.04], "O55": [7.65, 9.79, 2.21], "O64": [3.92, 3.81, 1.86], "O67": [8.72, 2.31, 7.93], "O69": [1.75, 1.64, 5.36], "O73": [3.84, 4.26, 6.75], "O78": [1.61, 0.72, 9.93], "O79": [10.76, 11.5, 7.55], "O85": [7.31, 0.6, 6.54], "O86": [9.71, 3.12, 1.02], "O88": [0.45, 2.21, 7.94], "O91": [5.94, 2.09, 9.06], "O94": [7.94, 0.08, 9.24], "O98": [4.97, 1.45, 0.79], "O99": [0.44, 6.76, 3.32], "O101": [3.01, 2.23, 8.48], "O102": [9.54, 6.94, 7.77], "O103": [6.22, 10.57, -0.39], "O104": [6.46, 2.98, 2.66], "Se105": [1.48, 2.3, 9.28]}}, {"charge": "+1", "unpaired_electrons": 0, "carriers": "on or beside the defect", "lowest_of_the_charges_tried_at_fermi_levels": "above 1.49 eV and below 3.66 eV", "formation_energy_in_r2scan_ev": 4.67, "correction_included_in_hse06_ev": 0.21, "bonds_of_the_added_Se": "O at 1.69, O at 1.72, O at 1.73 Å", "unpaired_electrons_tried_in_either_method": [0, 2], "starts": {"HSE06": 1, "r²SCAN": 30}, "largest_force_ev_per_angstrom": 0.042, "relaxed_positions_of_atoms_that_moved_over_0.15_angstrom": {"Al13": [2.55, 3.9, 0.65], "Al16": [7.77, 10.34, 10.13], "Al19": [9.53, 0.81, 8.59], "La22": [0.64, 7.1, 6.71], "La23": [10.33, 5.42, 1.19], "La25": [1.34, 10.28, 8.57], "La32": [4.62, 4.12, 8.75], "La33": [3.72, 0.49, 6.09], "La34": [1.49, 3.64, 6.2], "La36": [10.02, 4.62, 7.82], "La37": [11.39, 0.22, 5.35], "La40": [8.32, 2.88, 10.54], "O42": [0.88, 5.18, 8.19], "O43": [11.1, 5.5, 5.65], "O46": [1.02, 8.08, 8.69], "O47": [1.53, 5.24, 1.22], "O48": [3.01, 4.27, 10.44], "O51": [2.33, 10.67, 6.51], "O52": [1.57, 2.48, 0.98], "O64": [3.91, 3.76, 1.76], "O67": [8.74, 2.32, 7.9], "O73": [3.58, 3.99, 6.67], "O78": [1.53, 0.63, 9.99], "O79": [10.76, 11.48, 7.53], "O85": [7.34, 0.61, 6.53], "O86": [9.72, 3.13, 1.01], "O88": [0.45, 2.1, 7.95], "O91": [5.94, 2.12, 9.0], "O94": [7.95, 0.1, 9.23], "O98": [5.0, 1.41, 0.76], "O101": [3.0, 2.03, 8.55], "O102": [9.55, 6.96, 7.77], "O103": [6.25, 10.55, -0.39], "O104": [6.51, 2.9, 2.58], "Se105": [1.45, 2.2, 9.3]}}, {"charge": "0", "unpaired_electrons": 1, "carriers": "on or beside the defect", "lowest_of_the_charges_tried_at_fermi_levels": "above 3.66 eV", "formation_energy_in_r2scan_ev": 7.5, "bonds_of_the_added_Se": "O at 1.71, O at 1.72 Å", "atoms_with_most_spin": [{"atom": "Se105", "spin": 0.53}, {"atom": "O78", "spin": 0.12, "from_the_added_atom_angstrom": 1.7, "bonds": "Se at 1.71, La at 2.53, La at 2.67, La at 2.71 Å"}, {"atom": "O101", "spin": 0.12, "from_the_added_atom_angstrom": 1.7, "bonds": "Se at 1.72, La at 2.66, La at 2.77, La at 2.89 Å"}], "unpaired_electrons_tried_in_either_method": [1], "starts": {"HSE06": 2, "r²SCAN": 24}, "largest_force_ev_per_angstrom": 0.033, "relaxed_positions_of_atoms_that_moved_over_0.15_angstrom": {"Al13": [2.48, 3.95, 0.64], "Al19": [10.28, 1.51, 8.28], "La22": [0.64, 7.11, 6.69], "La25": [1.45, 10.31, 8.52], "La32": [4.67, 4.17, 8.76], "La34": [1.45, 3.63, 6.32], "La35": [4.36, 0.32, 10.23], "La36": [9.96, 4.71, 7.84], "O43": [11.1, 5.5, 5.67], "O47": [1.5, 5.29, 1.25], "O48": [2.92, 4.32, 10.4], "O52": [1.41, 2.57, 0.96], "O64": [3.86, 3.68, 1.68], "O67": [8.71, 2.38, 7.88], "O73": [3.59, 3.96, 6.75], "O78": [1.66, 0.5, 10.17], "O79": [11.0, 11.71, 7.47], "O88": [0.03, 2.45, 7.7], "O91": [5.97, 2.24, 8.89], "O99": [0.47, 6.78, 3.36], "O101": [3.03, 1.81, 8.46], "O104": [6.45, 2.98, 2.63], "Se105": [1.82, 2.12, 9.65]}}]}